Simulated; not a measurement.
{"formula": "Ca2BiS", "space_group": "R-3m", "property": "orbital make-up of the electronic states", "method": {"name": "r²SCAN+rVV10, with Löwdin's projections of the states", "program": "our DFT code", "known_error": "In our tests on 61 crystals, our DFT code and VASP agreed within 0.05 eV on a centre and 1 point on a share nine times in ten, but another choice of orbitals often changes a share by 10 to 60% of itself, and typically moves a centre by 0.1 eV, or by 0.3 for an early metal's d and 0.7 for a metal's p."}, "notes": ["Our DFT code projects the states on free atoms' orbitals, made orthogonal by Löwdin's method, and our own script averages over energy, so counts and shares are approximate.", "A shell's centre is the mean energy of the middle 80% of its filled states, over all its element's atoms, and its marks are the means around their 10% and 90% points. Its count includes its share of the bonds, so a formally empty shell has one too.", "Energies are from the Fermi level, and states are counted down to −17 eV. A shell may have gaps between its marks, so its centre is a mean and needn't be a level. Weight in a distant band can pull a mark far out, and the centre too.", "Densities of states are of both spins, and are converged to about 5%, except beside narrow peaks and in dips. Those at the Fermi level are averaged over about 0.1 eV, so beside a steep edge they take in its tail.", "The rest of the states lies in shells that aren't named, such as most elements' outer s, or in no orbital, as between the atoms. Most metals' empty p shells aren't projected on, so their neighbours' counts and shares take in part of that weight.", "The empty d shell of Ca is projected on for the shares, and not for the counts.", "The d shell of Ca is wide enough to take in part of the neighbours' states, so its weight at the Fermi level can be too high.", "These states are calculated without spin–orbit coupling, which would split Bi 6p."], "values": {"filled_shells": {"Bi 6s": {"electrons_per_atom": 1.9, "centre_eV": -10.56, "lower_mark_eV": -11.1, "upper_mark_eV": -9.6}, "Bi 6p": {"electrons_per_atom": 4.4, "centre_eV": -1.9, "lower_mark_eV": -3.2, "upper_mark_eV": -0.5}, "S 3p": {"electrons_per_atom": 5.4, "centre_eV": -4.01, "lower_mark_eV": -4.8, "upper_mark_eV": -3.2}}, "states_at_the_fermi_level_per_eV_per_atom": 0.34, "mean_states_per_eV_per_atom_in_ranges_from_the_fermi_level": {"−1.5 to 0 eV": 0.22, "−0.3 to 0 eV": 0.29, "0 to 0.3 eV": 0.31, "0 to 1.5 eV": 0.28}, "shares_at_the_fermi_level_percent": {"Bi 6p": 73, "Ca 3d": 23, "S 3p": 1, "the rest": 3}, "states_at_the_fermi_level_per_eV_per_atom_of_its_element": {"Ca 3d": 0.16, "Bi 6s": 0.006, "Bi 6p": 1.01, "S 3p": 0.008}}, "structure": {"cell": {"a": 4.055, "c": 23.121}, "sites": [["Ca", "6c", 0, 0, 0.2365], ["Bi", "3a", 0, 0, 0], ["S", "3b", 0, 0, 0.5]], "relaxed_in": "r²SCAN+rVV10", "starting_structure": "a calculated one from the Alexandria database"}, "ground_state": {"method": "r²SCAN+rVV10", "program": "our DFT code", "energy_above_hull_meV_per_atom": 88, "magnetic_order": "none"}, "notes_on_the_results": {"notes": ["Within 1.5 eV of the Fermi level the density of states, per eV and atom and averaged over about 0.1 eV, is highest (0.43) at the upper end of that range. Within 1.5 eV of the Fermi level it is lowest (0.19) at −1.20 eV."]}, "run_times": {"this_property": ["Our DFT code, r²SCAN+rVV10 single point with density of states, 2 runs (4 atoms, 10×10×10 k-mesh, 19×19×19 k-mesh for the density of states): 11 to 14 s each on 16 vCPUs (AMD EPYC).", "Of these, the runs added for the analysis of the shells (methods run: r²SCAN+rVV10) used 3.7 vCPU-minutes.", "Of these, the runs added for the analysis of the Fermi level (methods run: r²SCAN+rVV10) used 2.9 vCPU-minutes.", "A calculation may also rest on runs that weren't added for it."]}}